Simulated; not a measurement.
{"formula": "MnAuSn", "space_group": "F-43m", "property": "magnetic moments under pressure", "method": {"name": "r²SCAN, from cells of slightly less and more volume with the shape and atoms relaxed, at 0 K", "program": "dft", "known_error": "In our tests of r²SCAN on three strongly magnetic metals, the net moment's fall with pressure was within 12% of the measured one in two of them, but three times too small in YFe₂, and in 29 crystals whose d ln m/d ln V was 1 or more, another meta-GGA found no magnetic order in half, and typically differed by a factor of two in the rest."}, "notes": ["r²SCAN can give V, Cr or Mn moments that are too large, or that the real metal lacks, and may then make it far too soft. In one test, on ten metals in which a third or more of the atoms were of those elements and had at least 1 μB, three bulk moduli were 24 to 43% below the measured ones, and the rest within 18%.", "The values leave out spin–orbit coupling.", "The remaining notes are on the crystal's structure and ground state.", "r²SCAN can give a metal moments that are too large, or that the real one lacks, and can choose the wrong order.", "r²SCAN's large moments on Mn made several metals' volumes over 5% too large in our tests."], "structure": {"cell": {"a": 6.344}, "sites": [["Mn", "4a", 0, 0, 0], ["Au", "4c", 0.25, 0.25, 0.25], ["Sn", "4b", 0.5, 0.5, 0.5]], "relaxed_in": "r²SCAN", "starting_structure": "a calculated one from the Materials Project"}, "values": {"log_moment_slope_with_log_volume": 0.29, "hydrostatic_bulk_modulus_GPa": 91.5}, "ground_state": {"method": "r²SCAN", "program": "dft", "energy_above_hull_meV_per_atom": 0, "magnetic_order": "ferromagnetic"}, "notes_on_the_results": {"notes": ["With 2% less and more volume (steps of 0.02 in ln V), and the shape and atoms relaxed, in the same magnetic order, the pressure changes by +1.92 and −1.74 GPa, which is a bulk modulus of 91.5 GPa.", "The integral of the spin density's size, which is 1.62 μB per atom, changes by −0.59% when squeezed and by +0.58% when stretched, so d ln m/d ln V is 0.29. The net moment changes by −0.016 and +0.016 μB per formula unit."]}, "run_times": {"this_property": ["r²SCAN relaxation in a fixed cell, 3 runs (3 atoms, 15×15×15 k-mesh, spin-polarised, 1 step): 6 to 9 s each on 16 vCPUs (AMD EPYC), summing to 22 s."]}}